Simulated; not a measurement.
{"film": "amorphous Ga–Zn oxide (Ga:Zn = 1:2)", "defect": "an oxygen vacancy", "method": "Plane-wave PAW DFT in VASP 6.6.1, with the potentials In_d, Ga_d_GW, Zn, O and H, at 450 eV, in a periodic amorphous cell of about 72 metal atoms, made self-consistent at the one k-point (¼, ¼, ¼). Each run begins with a rough one in PBEsol, which in a charged cell gives a BRMIX warning, as it starts from neutral atoms. Every run is a single point at a structure that r²SCAN relaxed in our DFT code, in a cell that a learned potential had quenched. A defect's structure is a minimum from a search about one site. It needn't be the lowest there, nor its charge the stable one. The cell has one defect for about 100 O, and a uniform background cancels any charge. Its O are matched to the perfect film's by the least movement, which also names any vacant site, and a distance from the defect is from the nearest of that site and its H. r²SCAN and LAK are meta-GGAs, and HSE06 is a screened hybrid. A shift is a core electron's binding energy, as XPS sees it, less its element's mean in the perfect cell. An initial-state shift has no hole, and is that of the depth of r²SCAN's 1s level, for the metals too. A shift with the hole comes from the cost in total energy of taking an electron from one atom's O 1s, In 3d, Ga 2p or Zn 2p shell and out of the cell, while the valence electrons relax, without spin, and the atoms and the other core electrons are held. That cost less the 1s level's depth is set against its mean over eight O, or two atoms of that metal, drawn at random from the perfect cell, and the difference is added to the initial-state shift. A defect's cell is aligned with the perfect one on the levels of the half of the atoms that lie furthest from the defect. The atoms described are any hydroxyl's O, the nearest metal to any H on metal and, where electrons are trapped, the nearby metal or pair of metals whose spheres gain most s electrons in r²SCAN. Beside an H, those must also match the metals that hold the electrons in our DFT code. If that leaves no O or no metal, the most changed one is added, which is that within 4 Å whose 1s level the defect moves most, up or down. In, Ga and Zn count as bonded to O within 2.65, 2.35 and 2.5 Å, and to H within 2.45, 2.2 and 2.25, and H to O within 1.3.", "film's_making": "The film is modelled by 7 cubic, periodic and stoichiometric cells of 156 atoms, with no surface and no hydrogen of their own. A learned potential cooled each from a melt, at 30 K/ps from 1,900 to 700 K, at no pressure. Most compositions were cooled more slowly, but those like this one then tend to crystallise. 1 more of this film's cells was dropped for beginning to crystallise. r²SCAN relaxed the cells to zero pressure, though a cube keeps a shear stress of about 1 GPa, and aged them: it put a vacancy (neutral, and +2) or a proton at each O, or a hydride beside each metal atom, relaxed, undid that and relaxed again, and kept any form that was over 0.04 eV lower with no O–O or metal–metal bond. A wider search can still find lower ones. A sputtered or ALD film isn't made so, and its structure may differ.", "known_errors": "An initial-state shift can have the wrong sign beside a defect: in our first 450 or so defects, r²SCAN's hole added 0.4 to 1.0 eV at a hydroxyl, and took 0.3 to 1.0 eV from a metal with trapped electrons, 0.2 ± 0.1 from a hydride's metal and 0.1 ± 0.2 from an O beside a vacancy. Beside a charged defect that was alone, with no free carriers, the shifts would be roughly 0.2 eV higher for each positive charge and lower for each negative one, which can be 100% of them, and that isn't added. The few drawn atoms leave the zero of the shifts with a hole unsure by about 0.04 eV, or 8% of a shift of 0.5 eV. In five defects' cells, a cutoff of 600 eV or four k-points moved r²SCAN's shifts by at most 0.01 eV, or 2% of their mean size. Between gases, such shifts were within about 5% of those of PySCF with all electrons, though each metal had only two or three gases. No larger cell was tried, and no second code has repeated a film.", "lab_check": "Against hydroxyls' measured O 1s shifts in eight crystalline hydroxides and oxyhydroxides, r²SCAN's were 14% (0.16 eV) off on average, mostly too small, which passes our bar of 25%. LAK's and HSE06's were 12% off. In amorphous InGaZnO₄, ZnGa₂O₄ and ZnAl₂O₄, seven separations of O 1s from a metal's line, less the same in that metal's own oxide, were 92% (0.23 eV) off in r²SCAN, which misses that bar, though the sources themselves scatter by 0.1 to 0.3 eV. The shifts of metal–metal bonds in GaSe and InSe had the right sign and were 33% too small, but are too few for a test. No shift at a vacancy or a hydride was checked.", "series": "XPS shifts: oxygen vacancies in amorphous Ga–Zn oxide (Ga:Zn = 1:2)", "cell": {"name": "cell 2, site 108", "atoms_with_no_defect": "Ga24 Zn48 O84", "side_Å": 12.45, "film's_density_g/cm³": 5.14}, "charge": "0", "metals_about_the_vacant_site_in_the_perfect_film": "Ga2Zn2", "atoms_within_4_Å_of_the_defect_or_described_below,_by_their_numbers_in_this_cell,_xyz_in_Å": "the vacant site: 0.00 0.00 0.00; Ga 22: 0.21 -0.08 1.62; Ga 17: 1.09 1.32 -0.15; O 97: -1.26 -1.39 1.78; Zn 33: -2.43 -0.89 -0.02; O 88: -2.41 1.04 0.10; Zn 52: 0.44 -2.47 -1.19; O 118: 2.82 0.54 -0.34; O 90: 1.75 -0.69 2.38; O 132: -0.47 1.46 2.62; O 146: 1.08 2.30 -1.71; O 131: 0.96 -2.85 0.61; O 145: -1.49 -2.41 -1.33; O 106: 1.47 -1.39 -2.40; Zn 34: -1.86 2.38 1.36; O 112: 1.48 2.85 1.05; O 135: -1.54 1.17 -2.95; Ga 6: 3.05 -0.64 -1.68; Ga 11: -0.60 -3.19 1.47; Zn 68: -2.75 1.86 -1.62; Zn 48: 3.40 0.11 1.48; Ga 19: -0.05 2.21 -3.15", "about_this_form": ["The film doesn't go back once this defect is undone, so its changes include a lasting rearrangement."], "atoms": [{"line": "O 1s of atom 97", "is": "the most changed O within 4 Å", "neighbours_(and_how_many_O_each_metal_has)": "Ga at 1.95 Å (4 O), Ga at 1.95 Å (4 O), Ga at 1.97 Å (3 O), Zn at 2.20 Å (4 O)", "from_the_defect_Å": 2.59, "in_the_perfect_film": "Ga at 1.84 Å (4 O), Ga at 1.89 Å (4 O), Ga at 1.90 Å (4 O)", "moved_from_there_Å": 0.33, "initial-state_shift_in_r²SCAN_eV": 1.15, "of_which_the_change_from_the_perfect_film_eV": 0.76, "shift_with_the_hole_eV": {"r²SCAN": 1.09, "LAK": 1.1, "HSE06": 1.14}}, {"line": "Ga 2p of atom 17", "is": "a metal with a share of the trapped electrons", "neighbours": "O at 1.85, 1.91 and 1.99 Å; nearest metal Ga at 2.42 Å", "from_the_defect_Å": 1.72, "in_the_perfect_film": "O at 1.81, 1.84, 1.87 and 1.89 Å; nearest metal Ga at 3.00 Å", "moved_from_there_Å": 0.26, "s_electrons_gained_in_r²SCAN": 0.12, "initial-state_shift_in_r²SCAN_eV": 0.2, "of_which_the_change_from_the_perfect_film_eV": -0.38, "shift_with_the_hole_eV": {"r²SCAN": -0.24, "LAK": -0.23, "HSE06": -0.24}}, {"line": "Ga 2p of atom 22", "is": "a metal with a share of the trapped electrons", "neighbours": "O at 1.82, 1.96 and 1.97 Å; nearest metal Ga at 2.42 Å", "from_the_defect_Å": 1.64, "in_the_perfect_film": "O at 1.79, 1.84, 1.89 and 1.93 Å; nearest metal Ga at 3.00 Å", "moved_from_there_Å": 0.38, "s_electrons_gained_in_r²SCAN": 0.08, "initial-state_shift_in_r²SCAN_eV": 0.28, "of_which_the_change_from_the_perfect_film_eV": 0.04, "shift_with_the_hole_eV": {"r²SCAN": -0.17, "LAK": -0.16, "HSE06": -0.18}}], "other_atoms_within_4_Å": {"columns": "the atom (and its neighbours), its distance from the defect in Å, its initial-state shift in r²SCAN, and the change in that from the perfect film, in eV", "rows": ["Zn 33 (4 O) 2.59 0.28 0.33", "O 88 (Zn3, was GaZn2) 2.63 -0.72 -0.04", "Zn 52 (4 O) 2.78 0.27 0.14", "O 118 (Ga2Zn) 2.89 0.00 -0.30", "O 90 (GaZn2) 3.03 -0.80 -0.31", "O 132 (Ga2Zn2) 3.04 0.29 -0.35", "O 146 (Ga2Zn) 3.06 0.21 -0.26", "O 131 (GaZn3) 3.07 0.07 -0.11", "O 145 (GaZn3, was GaZn2) 3.13 0.40 0.58", "O 106 (GaZn3) 3.14 0.36 -0.09", "Zn 34 (4 O) 3.31 -0.02 -0.05", "O 112 (Ga2Zn2) 3.38 0.38 -0.49", "O 135 (GaZn2) 3.53 -0.51 -0.41", "Ga 6 (4 O) 3.54 -0.02 0.05", "Ga 11 (4 O) 3.57 0.25 0.19", "Zn 68 (4 O) 3.70 -0.38 -0.46", "Zn 48 (4 O) 3.71 -0.44 -0.14", "Ga 19 (4 O) 3.84 -0.34 -0.44"]}, "initial-state_shifts_in_r²SCAN_of_the_cell's_83_O": {"mean_change_from_the_perfect_film_of_the_11_within_4_Å_eV": -0.09, "greatest_eV": {"here": 1.15, "at_the_same_sites_in_the_perfect_film": 0.88}, "number_over_+0.8_eV": {"here": 1, "at_the_same_sites_in_the_perfect_film": 2}}, "mean_seconds_for_one_hole_on_16_vCPUs,_with_the_last_two_starting_from_r²SCAN's_orbitals": {"the start in PBEsol": 166, "r²SCAN": 220, "LAK": 265, "HSE06": 2050}, "run_times": ["r²SCAN ground state, with core levels and field gradients, in VASP, 2 runs (155 to 156 atoms): 422 to 499 s each on 16 vCPUs (Intel Xeon).", "single points with a core hole in r²SCAN, then LAK, then HSE06, in VASP, 3 runs (155 atoms): 2,418 to 2,952 s each on 16 vCPUs (AMD EPYC, Intel Xeon).", "LAK ground state, with core levels and field gradients, in VASP (155 atoms): 387 s on 16 vCPUs (AMD EPYC).", "HSE06 ground state, with core levels and field gradients, in VASP (155 atoms): 3,057 s on 16 vCPUs (AMD EPYC)."]}